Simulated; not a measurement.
{"formula": "CsWH2F8", "space_group": "P-1", "property": "magnetic ground state among collinear orders", "method": {"name": "r²SCAN+U (U = 3 eV on W)", "program": "dft", "known_error": "On oxides and halides with a U in our tests, it told rightly whether a magnet has a net moment or is an antiferromagnet in 158 of 184, missed measured ordered moments by 0.3 μB on average, and gave an order to 10 of 11 that really have none. Its competing phases and elements may have used any of our builds. Put on one zero, their energies agreed within 0.13 meV per atom in nine of ten, but about one magnetic run in fifty ended in another state."}, "notes": ["The moments are spins alone, and a site's is that within a sphere whose radius is about 0.4 of its atom's shortest bond. That holds only a third to three quarters of a 4d or 5d ion's spin.", "A label such as F1 counts that element's sites, in the structure's order.", "The values with spin–orbit coupling rest on a further run, with no atom moved and the spins started along c. All the others leave it out.", "The gap in r²SCAN+U may be too narrow, but a U on Mo or W can also open a gap in a crystal that is really a metal.", "The magnetic orders were compared without spin–orbit coupling, which is strong on W, and can change which is lowest.", "A U can give moments to a compound with one d electron that really has none, as it does the metal SrVO₃, and VO₂, whose ions really pair."], "caution": "Some of these results are doubtful; see the notes after them.", "structure": {"cell": {"a": 5.007, "b": 5.164, "c": 8.423, "alpha": 83.36, "beta": 89.9, "gamma": 67.45}, "sites": [["Cs", "1a", 0, 0, 0], ["W", "1b", 0, 0, 0.5], ["H", "2i", 0.4435, 0.3297, 0.2192], ["F", "2i", 0.2278, 0.7865, 0.3406], ["F", "2i", 0.2115, 0.2257, 0.4825], ["F", "2i", 0.2584, 0.7607, 0.6776], ["F", "2i", 0.3274, 0.3461, 0.1263]], "relaxed_in": "r²SCAN+U (U = 3 eV on W)", "starting_structure": "a calculated one from the Alexandria database"}, "values": {"magnetic_order": "ferromagnetic", "kind_of_order_is_decided_in_this_method": false, "net_moment_μB_per_formula_unit": 1.0, "magnetisation_T": 0.058, "site_moments_μB": {"W": 0.42, "F1": 0.04}, "with_spin_orbit": {"sizes_of_spin_moments_μB": {"W": 0.41}, "net_spin_moment_μB_per_formula_unit": 0.97}, "without_it_on_the_same_k_points": {"sizes_of_spin_moments_μB": {"W": 0.42}, "net_spin_moment_μB_per_formula_unit": 1.0}, "list_of_orders": [{"order": "spins opposed in all of the W–W pairs at 5.01 Å, none at 5.16 Å and all at 8.42 Å", "energy_meV_per_magnetic_atom": -0.2}, {"order": "spins opposed in none of the W–W pairs at 5.01 Å, all at 5.16 Å and all at 8.42 Å", "energy_meV_per_magnetic_atom": -0.2}, {"order": "spins opposed in all of the W–W pairs at 5.01 Å, none at 5.16 Å and none at 8.42 Å", "energy_meV_per_magnetic_atom": -0.1}, {"order": "spins opposed in none of the W–W pairs at 5.01 Å, all at 5.16 Å and none at 8.42 Å", "energy_meV_per_magnetic_atom": -0.1}, {"order": "parallel spins", "energy_meV_per_magnetic_atom": 0}]}, "ground_state": {"method": "r²SCAN+U", "program": "dft", "energy_above_hull_meV_per_atom": 29}, "notes_on_the_results": {"notes": ["By their coarse meshes of k-points, the list's energies can be several meV off.", "The lowest orders that were compared lie within 1 meV per magnetic atom of each other, so in this method the crystal would order only below about 10 K, if at all, unless other pairs of spins couple more strongly.", "The magnetic order is undecided, since the lowest states are too close to rank with confidence. One of them has opposed spins and no net moment, and the values are for another.", "No state is clearly lower than this one, of those found from nine collinear starts. The list's distances and energies, per W, are from rougher runs with fewer k-points, on the structure relaxed from parallel spins. With the full k-points, and relaxed only where that promised a gain, the best other state lies 0.2 meV per W lower. That is so slight that parallel spins are shown by convention. The gap depends on the order: in r²SCAN+U and on the same k-points, another state, with opposed spins and no net moment, has a gap that is 0.12 eV wider. The list leaves out further states, from −0.1 up.", "The electrons with a U may settle in several states, and this is the lowest that a search found in this cell."]}}